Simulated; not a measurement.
{"formula": "Ba3SrNi", "space_group": "Cc", "property": "relaxed structure and formation energy", "method": {"name": "r²SCAN+rVV10", "program": "dft", "known_error": "On crystals of molecules or chains in our tests, it missed measured formation enthalpies by 0.07 eV per atom and volumes by 3% on average. Its competing phases and elements may have used any of our builds. Put on one zero, their energies agreed within 0.13 meV per atom in nine of ten, but about one magnetic run in fifty ended in another state."}, "notes": ["A learned potential took the relaxation's first steps, and DFT finished it. No distortion of lower symmetry was looked for, except any that an order of spins or orbitals brings, so the crystal may be unstable against one.", "The hull is built from a list of measured and predicted phases of these elements, in the same method. Most of those were relaxed by a learned potential and then loosely by DFT, which in a few left the potential's cell as it was.", "In our tests the cohesive energies of 22 transition metals missed by 0.4 eV per atom on average, and a compound carries its elements' errors in proportion.", "The states at the Fermi level are averaged over about 0.1 eV.", "A label such as Ba1 counts that element's sites, in the structure's order.", "Our list of phases has no other structure of this formula, so none was compared."], "caution": "Some of these results are doubtful; see the notes after them.", "values": {"formation_energy_eV_per_atom": 0.032, "energy_above_hull_meV_per_atom": 53, "cohesive_energy_eV_per_atom": 2.67, "band_gap_eV": 0.0, "states_at_fermi_level_per_eV_per_atom": 0.66, "unenhanced_sommerfeld_coefficient_mJ_per_K2_per_mol_of_atoms": 1.56, "density_g_per_cm3": 3.75, "volume_Å3_per_atom": 49.49, "magnetic_order": "antiferromagnetic", "kind_of_order_is_decided_in_this_method": true, "net_moment_μB_per_formula_unit": 0.0, "dimensions_of_bonding": 1, "is_polar": true, "nearest_neighbours_Å": {"Ba–Ni": 2.98, "Sr–Ni": 3.0}, "neighbours": {"Ba1": "1 Ni at 2.98 Å", "Ba2": "2 Ni at 3.04 and 3.09 Å (95° apart)", "Ba3": "2 Ni at 3.03 and 3.11 Å (95° apart)", "Sr": "1 Ni at 3.00 Å", "Ni": "5 Ba at 2.98 to 3.11 Å and 1 Sr at 3.00 Å"}, "lowest_mixture_of_other_formulas": [{"formula": "Ba13Sr2", "space_group": "P-1", "share_of_atoms": 0.692, "formation_energy_eV_per_atom": -0.021, "structure_is_from": "Alexandria"}, {"formula": "Sr2Ni3", "space_group": "P-3m1", "share_of_atoms": 0.269, "formation_energy_eV_per_atom": -0.024, "structure_is_from": "OQMD"}, {"formula": "Ni", "share_of_atoms": 0.038}], "energy_above_that_mixture_meV_per_atom": 53}, "structure": {"cell": {"a": 8.777, "b": 17.623, "c": 7.767, "beta": 124.52}, "sites": [["Ba", "4a", 0, 0.0661, 0], ["Ba", "4a", 0.0105, 0.1937, 0.5314], ["Ba", "4a", 0.4895, 0.1881, 0.4784], ["Sr", "4a", 0.4946, 0.0655, 0.0104], ["Ni", "4a", 0.2466, 0.1838, 0.0056]], "relaxed_in": "r²SCAN+rVV10", "before_relaxation": {"source": "a calculated one from the Alexandria database", "space_group": "Cc", "cell": {"a": 8.851, "b": 17.649, "c": 7.791, "beta": 124.37}, "sites": [["Ba", "4a", 0, 0.0639, 0], ["Ba", "4a", 0.0065, 0.1922, 0.5221], ["Ba", "4a", 0.4931, 0.1879, 0.4801], ["Sr", "4a", 0.4887, 0.0651, 0.0024], ["Ni", "4a", 0.2469, 0.183, 0.0007]]}}, "notes_on_the_results": {"notes": ["The strongest bonds, judged by their lengths, form chains, and the shortest contact between those is Ba–Ba at 4.45 Å.", "The formation energy is relative to bcc Ba, fcc Sr (ferromagnetic in r²SCAN+rVV10, unlike the real metal; the moments lower that metal by about 8 meV per Sr atom) and ferromagnetic fcc Ni.", "The relaxed crystal is itself among the listed phases, one from Alexandria.", "Only some starts reach its moments, and DFT often gives such a metal moments that the real one lacks, so this one's may not be real.", "The Ba–Ba contact of 4.45 Å isn't counted as a bond, but is at most 5% longer than the bonds in Ba metal, so the crystal's bonding may well be three-dimensional after all."]}, "run_times": {"relaxation_and_ground_state": ["The learned potential PET-OMat, first guess at the structure, which DFT may not use (10 atoms): 7 s on 4 vCPUs (Intel Xeon).", "r²SCAN+rVV10 single point, 2 runs (10 atoms): 23 s (60 k-points, light settings) and 1.9 min (3×3×3 k-mesh, spin-polarised) on 4 vCPUs (AMD EPYC).", "r²SCAN+rVV10 single point, 7 runs (spin-polarised, light settings): from 35 s (10 atoms, 60 k-points) to 2.3 min (20 atoms, 40 k-points) on 16 vCPUs (AMD EPYC), summing to 7.8 min.", "r²SCAN+rVV10 relaxation, 8 runs: from 29 s (10 atoms, 90 k-points, 5 steps) to 3.1 min (20 atoms, 96 k-points, spin-polarised, 2 steps) on 16 vCPUs (AMD EPYC), summing to 15 min.", "r²SCAN+rVV10 single point with band energies (20 atoms, 96 k-points, bands at 110 k-points, spin-polarised): 5.7 min on 16 vCPUs (AMD EPYC).", "Together these used 7.7 vCPU-hours."]}}